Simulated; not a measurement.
{"formula": "MnNb2O6", "space_group": "Pbcn", "property": "magnetic ground state among collinear orders", "method": {"name": "r²SCAN+U (U = 1.7 eV on Mn)", "program": "dft", "known_error": "On oxides and halides with a U in our tests, it told rightly whether a magnet has a net moment or is an antiferromagnet in 158 of 184, missed measured ordered moments by 0.3 μB on average, and gave an order to 10 of 11 that really have none. Its competing phases and elements may have used one too. Put on one zero, their energies agreed within 0.13 meV per atom in nine of ten, but about one magnetic run in fifty ended in another state."}, "notes": ["The moments are spins alone, and a site's is that within a sphere whose radius is about 0.4 of its atom's shortest bond.", "In our tests on oxides of divalent Mn or Ni, the gap in r²SCAN with a U was mostly too narrow, by up to 1.8 eV."], "caution": "Some of these results are doubtful; see the notes after them.", "structure": {"cell": {"a": 14.459, "b": 5.786, "c": 5.08}, "sites": [["Mn", "4c", 0, 0.1776, 0.25], ["Nb", "8d", 0.1621, 0.3181, 0.7584], ["O", "8d", 0.0817, 0.117, 0.9047], ["O", "8d", 0.0987, 0.4005, 0.4397], ["O", "8d", 0.2444, 0.3723, 0.0866]], "relaxed_in": "r²SCAN+U (U = 1.7 eV on Mn)", "starting_structure": "a measured one from the Crystallography Open Database"}, "values": {"magnetic_order": "antiferromagnetic", "kind_of_order_is_decided_in_this_method": true, "net_moment_μB_per_formula_unit": 0.0, "site_moments_μB": {"Mn": [4.21, -4.21]}, "list_of_orders": [{"order": "the ground state's order (spins opposed in half of the Mn–Mn pairs at 3.27 Å, all at 5.08 Å, none at 5.79 Å and half at 7.71 Å)", "energy_meV_per_magnetic_atom": -1.3}, {"order": "spins opposed in half of the Mn–Mn pairs at 3.27 Å, all at 5.08 Å, all at 5.79 Å and half at 7.71 Å", "energy_meV_per_magnetic_atom": -1.2}, {"order": "spins opposed in all of the Mn–Mn pairs at 3.27 Å, none at 5.08 Å, none at 5.79 Å and none at 7.71 Å", "energy_meV_per_magnetic_atom": -0.8}, {"order": "spins opposed in all of the Mn–Mn pairs at 3.27 Å, none at 5.08 Å, none at 5.79 Å and half at 7.71 Å", "energy_meV_per_magnetic_atom": -0.8}, {"order": "parallel spins", "energy_meV_per_magnetic_atom": 0}]}, "measured": ["The measured magnetic order is antiferromagnetic, with moments that alternate along zigzag chains, at low temperature (quoted by Hneda et al., Physical Review B, 2017).", "A real order can be non-collinear, or repeat over a longer distance than any of the few arrangements that are calculated."], "ground_state": {"method": "r²SCAN+U", "program": "dft", "energy_above_hull_meV_per_atom": 0}, "notes_on_the_results": {"notes": ["By their coarse meshes of k-points, the list's energies can be several meV off.", "Spins are opposed in half of the Mn–Mn pairs at 3.27 Å and in half at 4.51 Å. The spins form (001) layers 2.5 Å apart, two up and two down.", "This is the lowest state found from 11 collinear starts. The list's distances and energies, per Mn, are from rougher runs with fewer k-points, on the structure relaxed from parallel spins. With the full k-points, and relaxed only where that promised a gain, this state lies 1.3 meV per Mn below parallel spins. Relaxing this order promised next to no gain, so its structure is the one to which the parallel start relaxed. The list leaves out further states, from −0.7 up."]}}